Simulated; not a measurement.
{"formula": "Cu2GaAlO4", "space_group": "P-3m1", "property": "point defect", "of": {"defect": "Mg on Al's site"}, "method": {"name": "r²SCAN supercell at one k-point, searched from several starting structures in PBEsol, corrected for its size, and set against HSE06's band edges", "program": "VASP 6.6.1, with our DFT code for the band edges and the permittivity, and pydefect 0.10.1 for the correction", "known_error": "Twenty-four acceptors' levels were 0.26 eV from measured ones on average, and mostly too deep; formation energies were 0.5 eV off for Schottky and Frenkel pairs, nearly all in halides, and a like calculation of neutral oxygen vacancies was 0.8 eV off."}, "notes": ["Charges from +1 to −1 were calculated, in a supercell of 96 atoms whose images lie 10.1 Å apart. There, at one mean-value k-point, away from Γ, VASP relaxed eight defect structures with PBEsol, and then, with r²SCAN, the best at each charge that the defect held. A relaxation stops, often at its first step in the second functional, once it is predicted to gain under 4 meV more in the first or 8 meV in the second, and that gain is counted. One that runs out of steps may have up to 50 meV left. The size correction (after Kumagai and Oba) uses a static permittivity of 6.8 to 10.7 by axis.", "The remaining notes are on the crystal's structure and ground state.", "r²SCAN binds monovalent Cu in oxides too weakly against divalent Cu and the metal, by about 0.1 eV for each Cu atom in our test against measurement. So it makes Cu₂O unstable against CuO and Cu, though the real one is stable.", "r²SCAN puts Cu's and Ag's filled d levels too high, so such a compound's gap is typically 0.8 to 1.5 eV too narrow, and can close."], "caution": "Some of these results are doubtful; see the notes after them.", "structure": {"cell": {"a": 2.905, "c": 11.375}, "sites": [["Cu", "2d", "1/3", "2/3", 0.2534], ["Ga", "1a", 0, 0, 0], ["Al", "1b", 0, 0, 0.5], ["O", "2d", "1/3", "2/3", 0.0905], ["O", "2d", "1/3", "2/3", 0.4167]], "relaxed_in": "r²SCAN", "starting_structure": "a calculated one from the Open Quantum Materials Database"}, "values": {"host_band_gap_eV": 2.89, "stable_charges": [0, -1], "further_charges_may_be_stable": true, "transition_levels": [{"charges": "0/-1", "above_valence_band_eV": null, "below_conduction_band_eV": null}], "formation_energy_with_fermi_level_at_valence_band_top_eV": {"0": null, "-1": 1.21}, "formation_energy_with_fermi_level_in_mid_gap_eV": -0.23, "growth_for_these_energies": {"favours_the_defect": "most", "chemical_potentials_from_elements_at_0_K_eV": {"Mg": -4.69, "Al": -6.07}, "in_equilibrium_with": ["the phases into which the crystal would decompose, in its place", "elemental Cu", "solid CuAlO₂ from the Materials Project", "solid CuGaO₂ from the Materials Project", "solid CuO from the Materials Project", "solid MgGaAlO₄ from OQMD"]}}, "ground_state": {"method": "r²SCAN", "program": "our DFT code", "energy_above_hull_meV_per_atom": 10, "magnetic_order": "none"}, "notes_on_the_results": {"notes": ["Aligned by the mean electrostatic potential, HSE06's valence-band top lies 0.84 eV below r²SCAN's, and its conduction-band bottom 0.31 eV above r²SCAN's, whose gap is 1.74 eV with the supercell's settings. Unless it is said below, a deep level stays put while those edges move, so its depth changes by that edge's shift.", "The level (0/−1) isn't settled: at a charge of 0, the search for a trapped hole found only one that has at most a quarter of its orbital on any one atom, and whose depth this method can't give. Such a carrier can still be a small polaron that one atom shares with its neighbours. By r²SCAN or r²SCAN+rVV10, with the self-interaction taken out, most that we examined had over two thirds of their orbital on seven atoms. It isn't known whether the defect can turn positive.", "At a charge of −1, it has 6 O at 2.04 Å, where Al had 6 O at 1.93 Å.", "These energies put the crystal 10 meV per atom above its competing phases of other formulas, which is within the functional's error, so it is taken as level with them, which narrows the chemical potentials' range or fixes them.", "These further numbers aren't settled. At a charge of 0 the search for a trapped hole found one that is bound by 0.41 eV, but only 24% of it lies on its leading atom. The distortion that traps the hole costs 0.40 eV, so that its light would peak at 2.08 eV.", "These numbers aren't settled, and are only for information. With the Fermi level at the valence-band top, the formation energy came out at 0.96 eV or less at a charge of 0. A bound isn't a run's energy, but that of the next charge with a weakly bound carrier added.", "O₂ is taken as no richer than at 1000 K and 1 bar, and all else is at 0 K. With the Fermi level less than 1.68 eV below the conduction-band bottom its energy is below zero, so it would form until it had pushed the Fermi level back.", "Only the nearest neighbours are listed, so longer bonds may be left out. HSE06 often makes so wide a gap too narrow, by a few tenths of an eV or, in the widest, by over 2 eV, so levels may lie further from one edge or both than is given, and one just inside the true gap may be missed. The edges' error also passes into the formation energies of charged states, and of those with a shallow or localised carrier."]}, "run_times": {"this_property": ["Our DFT code, r²SCAN single point (8 atoms, 128 k-points): 5 s on 4 vCPUs (AMD EPYC).", "Our DFT code, HSE06 single point with band energies (8 atoms, 128 k-points, bands at 3 k-points): 24 s on 16 vCPUs (AMD EPYC).", "Our DFT code, r²SCAN single point with band energies (8 atoms, 300 k-points, bands at 4 k-points): 7 s on 4 vCPUs (AMD EPYC).", "Our DFT code, r²SCAN DFPT Γ-point phonons, permittivity and Born charges with their ground state (8 atoms, 225 k-points, further k-points of its own for the field's response): 20 s on 16 vCPUs (AMD EPYC).", "pydefect, finite-size charge corrections, 10 runs: 2 to 3 s each on 4 vCPUs (AMD EPYC), summing to 27 s.", "Its runs, timed or not, include those on the perfect crystal, and any on an element, but not those behind its hull of competing phases."]}}